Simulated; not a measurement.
{"formula": "PtTe2", "space_group": "P6_3mc", "property": "Bader charges", "method": {"name": "r²SCAN+rVV10, with Bader's analysis of the density", "program": "our DFT code", "known_error": "In our tests on over 100 crystals, our DFT code's and VASP's mean charges of an element differed by 0.01 e in the median, and by about 0.3 e at most, in perchlorates, where our DFT code's match a calculation with all the electrons."}, "notes": ["A Bader charge is not an oxidation state: in a salt it's usually smaller, and in an alloy it also counts how the atoms share the space.", "Our own script averages the atoms' charges, and gives any maximum of the density on a bond between two like atoms of a non-metal or metalloid to those atoms.", "Electrons between the atoms, as in an electride, count as an atom's unless the density has a maximum there.", "The values leave out spin–orbit coupling."], "structure": {"cell": {"a": 3.996, "c": 11.471}, "sites": [["Pt", "2b", "1/3", "2/3", 0], ["Te", "2a", 0, 0, 0.1213], ["Te", "2b", "1/3", "2/3", 0.3795]], "relaxed_in": "r²SCAN+rVV10", "starting_structure": "a calculated one from the Open Quantum Materials Database"}, "values": {"mean_charges_e": {"Pt": -0.43, "Te": 0.22}, "mean_basin_volumes_Å3": {"Pt": 20.7, "Te": 29.3}}, "ground_state": {"method": "r²SCAN+rVV10", "program": "our DFT code", "energy_above_hull_meV_per_atom": 13, "magnetic_order": "none"}, "notes_on_the_results": {"notes": ["The remaining notes are on the crystal's structure and ground state.", "The crystal's relaxation began in space group Cmc2_1 with 6 atoms in the primitive cell, and ended within 0.03 Å of the higher symmetry of space group P6_3mc.", "The crystal lies 13 meV per atom above another structure of this formula, a measured one (COD 1537197) in space group P-3m1."]}, "run_times": {"this_property": ["Our DFT code, r²SCAN+rVV10 single point with Bader charges (6 atoms, 600 k-points): 26 s on 16 vCPUs (AMD EPYC)."]}}